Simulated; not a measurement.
{"subject": "A step of wet etching: the Si–Si bond of SiH(OH)₂–SiH₃, attacked in water by NH₂O⁻, with 3 further water molecules", "context": "The cluster is a free molecule that stands for one site of silicon, with no lattice to hold it. The etchant is met in alkalis with hydroxylamine. Clusters and etchants are crossed systematically, so this needn't be a workable etch, and one step's rate isn't a film's etch rate.", "cluster_smiles": "O[SiH:1](O)[SiH3:2]", "etchant_smiles": "[O-:3]N", "numbered_atoms": "1 is the centre, 2 leaves it, and 3 or an atom like it attacks. Protons on N, O, S and halogens are free to move, so the names are of the starting forms.", "total_charge": -1, "method": {"search": "A learned potential (OrbMol-v2), with a correction for the solvent that we fitted to DFT, searched at random for the complexes, intermediates and saddles, with protons passing directly or by way of the other molecules. It kept only paths on which the named etchant breaks the named bond, though a water may bind the centre too, and which leave the cluster's other bonds whole. So an attack by another of the molecules, on another bond or on a capping group may be faster. Most of that search ran on a quicker network that we taught to copy the potential, which then refined the lowest. All structures are closed shells, so no path by way of radicals, or of the solid's own electrons and holes, was searched.", "structures_and_vibrations": "B3LYP-D4 in PySCF, in a C-PCM continuum of water with SMD's radii (but at least 2 Å for metals), then converged the lowest candidates, followed each saddle downhill to both its ends by relaxations in short steps, and gave the vibrations, by differences of its forces. Its basis is def2-SVP on H to F, and def2-TZVP on heavier atoms without the main groups' f functions, with diffuse functions on N, chalcogens and halogens. Every structure, vibration and energy here is from DFT or beyond. ", "energies": "Final energies are single points by PySCF, in the def2-TZVPD basis with density fitting, in SMD's continuum of water at 25 °C, with SMD18's radii for Br and I and at least 2 Å for each metal. Elements past Kr have def2's scalar-relativistic core potentials, and there is no other relativity, no spin–orbit coupling and no counterpoise correction. The second continuum is C-PCM, with 1.2 times the van der Waals radii (1.32 Å for H, and at least 2.4 Å for metals) and no surface tensions. The values in a vacuum are on the same structures. There most ions with two or more negative charges don't bind their last electrons, which only the basis holds in. CCSD(T) is a composite estimate of its basis limit in a vacuum, with ωB97M-V's solvation energy added: Hartree–Fock in quadruple zeta, MP2's correlation extrapolated from triple and quadruple zeta (both by PySCF), and Psi4's DLPNO-CCSD(T) less its local MP2 in triple zeta, with its normal cut-offs, but for a tight one on pairs and looser ones on triples. The bases are jun-cc-pV(n+d)Z for H, B to F and Al to Cl, cc-pwCVnZ for the d block, and aug-cc-pwCVnZ less its highest diffuse shell for the heavier p block, with core potentials from Cu on. The d block's outer cores and the heavier p block's d shells are correlated, and other cores are frozen. On 14 small reactions of ours, the local approximation was 0.014 eV (0.6% of their mean size) from canonical CCSD(T) on average, and at most 0.04 eV (3%), and bound every complex a little too weakly.", "charges_and_bond_orders": "Charges, Wiberg's bond orders (both in intrinsic atomic orbitals) and frontier levels are ωB97M-V's in SMD. Atoms are numbered by their lines in that point's own structure, and angles are in degrees.", "free_energies": "A free energy adds to each method's energy the zero-point and thermal terms of a rigid rotor and harmonic oscillator, with Grimme's free-rotor entropy for soft modes, at 1 mol/L. Each state is the lowest arrangement that was found for it, with no symmetry number or entropy of conformers, so values are for one bond. Changes of conformer and of hydrogen bonds, the moves of protons away from an intermediate's centre or within the reactants' and products' complexes, and a metal's uptake of water are all taken to be fast.", "barriers_and_rates": "The barrier is the largest rise in free energy along the path, from the separate reactants, their complex, or any intermediate that is reached before that rise's top. B3LYP-D4, with estimated thermal terms, judges which minima off the path are so reached. But where such a minimum seemed deep enough to raise the barrier, and its way in lay within about 30 kJ/mol of that top, ωB97M-V at 25 °C settles it for all methods. Every method's barrier is along the path that is lowest by ωB97M-V, which needn't be its own lowest. Rates are Eyring's, with no tunnelling or recrossing. The continuum is that of pure water at 25 °C at every temperature, which is a rough stand-in for a hot or concentrated bath, and its own entropy is counted in the energy. Bringing molecules together costs a gas's entropy here, so a barrier from the separate reactants probably grows too fast with temperature, by roughly 15 kJ/mol in 100 K, and these rates give no reliable activation energy."}, "known_errors": "These calculations missed their check against measurements, in every method. On 31 measured rates of molecules in water, ωB97M-V's barriers are 13 kJ/mol (17%) off on average, which is over a hundredfold in rate. It orders 49 of 53 clearly different pairs of molecules' rates rightly, but its differences are about as far off as the measured ones are large. Against 19 etch rates of Si, Ge and their compounds, each taken as one site's barrier, it's 27 kJ/mol (30%) off, and orders only 16 of 21 clear pairs rightly, so it doesn't predict selectivities. Its 22 activation energies are 30 kJ/mol (51%) too low on average. No molecule tested an oxidation, fluoride's attack on Si, or any bond of Si or Ge but Si–O, and nothing tested HfO₂, ZrO₂, a low-k film or any III–V compound but AlN. For Si–Si and Si–H bonds, ωB97M-V's barriers are 4 kJ/mol (5%) off on average against five etch rates of silicon, in baths with no oxidant. In our own tests, three new searches in place of the one, with an earlier and less thorough way of following them up, moved 102 barriers by 4 kJ/mol (6%) on average, 13 of them by over 10, and by at most 26. Converging and vibrating the structures again in a triple-zeta basis on every atom moved 21 smaller cases' barriers by 1.2 kJ/mol (1.4%) on average, and by at most 4. The forces leave out the grid's response. Adding it, on a finer grid, moved 34 structures' free energies by 0.3 kJ/mol on average (0.4% of a typical barrier), and by at most 3.", "separate_reactants": {"about": "The zero of every level is the cluster alone at 1 mol/L, and the etchant together with its waters at 1 mol/L, each in the continuum. The etchant's waters are arranged as in a further search, for forms with fewer hydrogen bonds, whose softer vibrations lower the free energy. ", "cluster": {"centre": "Si2", "centre's_charge": 1.24, "centre's_neighbours": [{"atoms": "Si2–Si4", "group": "SiH₃, which leaves", "length_ang": 2.342, "bond_order": 0.96, "charge": 0.35}, {"atoms": "Si2–O1", "group": "OH", "length_ang": 1.658, "bond_order": 0.75, "charge": -0.92, "hydrogen_bonds_accepted": 0, "angle_from_the_leaving_atom": 106}, {"atoms": "Si2–O3", "group": "OH", "length_ang": 1.658, "bond_order": 0.75, "charge": -0.92, "hydrogen_bonds_accepted": 0, "angle_from_the_leaving_atom": 106}, {"atoms": "Si2–H6", "group": "H", "length_ang": 1.486, "bond_order": 0.87, "charge": -0.21, "angle_from_the_leaving_atom": 115}], "highest_filled_eV": -10.141, "lowest_empty_eV": 0.832}, "etchant_with_its_waters": {"molecules": "H₂NO⁻ + 3 H₂O", "highest_filled_eV": -8.154, "imaginary_modes_counted_as_real_per_cm": ["20i"]}}, "mechanism": "associative: the centre takes a new group, and the bond breaks afterwards", "lowest_path_found": [{"point": "the reactants' complex", "molecules": "Si₂H₅O₂⁻ + H₃NO + 3 H₂O", "free_energy_at_25_C_kJ_per_mol": {"ωB97M-V": -18.4, "PBE0-D3(BJ)": -24.1, "r²SCAN-D4": -25.5, "LC-ωPBE-D3(BJ)": -15.8, "CCSD(T)": -18.8, "ωB97M-V in C-PCM": -23.9}, "energy_without_thermal_terms_by_ωB97M-V_kJ_per_mol": -90.7, "centre": "Si2", "centre's_charge": 1.24, "centre's_neighbours": [{"atoms": "Si2–Si4", "group": "SiH₃, which leaves", "length_ang": 2.364, "bond_order": 0.89, "charge": 0.25}, {"atoms": "Si2–O1", "group": "O", "length_ang": 1.612, "bond_order": 0.9, "charge": -1.03, "hydrogen_bonds_accepted": 3, "angle_from_the_leaving_atom": 110}, {"atoms": "Si2–O3", "group": "OH", "length_ang": 1.667, "bond_order": 0.72, "charge": -0.96, "hydrogen_bonds_accepted": 0, "angle_from_the_leaving_atom": 108}, {"atoms": "Si2–H11", "group": "H", "length_ang": 1.496, "bond_order": 0.84, "charge": -0.23, "angle_from_the_leaving_atom": 109}]}, {"point": "saddle 1", "what": "Between the two ends of its descents, Si2–O5 forms.", "unstable_mode_per_cm": "47i", "that_mode_mostly_changes": ["Si2–O5"], "free_energy_at_25_C_kJ_per_mol": {"ωB97M-V": 13.5, "PBE0-D3(BJ)": 13.1, "r²SCAN-D4": 8.2, "LC-ωPBE-D3(BJ)": 17.4, "CCSD(T)": 18.3, "ωB97M-V in C-PCM": 13.0}, "energy_without_thermal_terms_by_ωB97M-V_kJ_per_mol": -62.7, "centre": "Si2", "centre's_charge": 1.22, "centre's_neighbours": [{"atoms": "Si2–Si4", "group": "SiH₃, which leaves", "length_ang": 2.338, "bond_order": 0.92, "charge": 0.3}, {"atoms": "Si2–O1", "group": "OH", "length_ang": 1.665, "bond_order": 0.73, "charge": -0.93, "hydrogen_bonds_accepted": 1, "angle_from_the_leaving_atom": 114}, {"atoms": "Si2–O3", "group": "OH", "length_ang": 1.694, "bond_order": 0.68, "charge": -0.93, "hydrogen_bonds_accepted": 0, "angle_from_the_leaving_atom": 108}, {"atoms": "Si2–O5", "group": "O(N)", "length_ang": 2.482, "bond_order": 0.16, "charge": -0.63, "hydrogen_bonds_accepted": 2, "angle_from_the_leaving_atom": 73}, {"atoms": "Si2–H11", "group": "H", "length_ang": 1.479, "bond_order": 0.86, "charge": -0.21, "angle_from_the_leaving_atom": 116}]}, {"point": "intermediate 1", "what": "an adduct", "molecules": "Si₂H₈NO₃⁻ + 3 H₂O", "free_energy_at_25_C_kJ_per_mol": {"ωB97M-V": -0.9, "PBE0-D3(BJ)": 3.3, "r²SCAN-D4": 0.0, "LC-ωPBE-D3(BJ)": 7.3, "CCSD(T)": 2.8, "ωB97M-V in C-PCM": -3.7}, "energy_without_thermal_terms_by_ωB97M-V_kJ_per_mol": -82.5, "centre": "Si2", "centre's_charge": 1.24, "centre's_neighbours": [{"atoms": "Si2–Si4", "group": "SiH₃, which leaves", "length_ang": 2.369, "bond_order": 0.88, "charge": 0.25}, {"atoms": "Si2–O1", "group": "OH", "length_ang": 1.779, "bond_order": 0.57, "charge": -0.97, "hydrogen_bonds_accepted": 0, "angle_from_the_leaving_atom": 88}, {"atoms": "Si2–O3", "group": "OH", "length_ang": 1.713, "bond_order": 0.65, "charge": -0.89, "hydrogen_bonds_accepted": 1, "angle_from_the_leaving_atom": 118}, {"atoms": "Si2–O5", "group": "O(N)", "length_ang": 1.844, "bond_order": 0.48, "charge": -0.64, "hydrogen_bonds_accepted": 1, "angle_from_the_leaving_atom": 93}, {"atoms": "Si2–H11", "group": "H", "length_ang": 1.497, "bond_order": 0.83, "charge": -0.24, "angle_from_the_leaving_atom": 123}]}, {"point": "saddle 2", "what": "Between the two ends of its descents, Si2–Si4 breaks.", "unstable_mode_per_cm": "139i", "that_mode_mostly_changes": ["Si2–Si4"], "free_energy_at_25_C_kJ_per_mol": {"ωB97M-V": 10.0, "PBE0-D3(BJ)": 17.5, "r²SCAN-D4": 16.2, "LC-ωPBE-D3(BJ)": 31.4, "CCSD(T)": 19.0, "ωB97M-V in C-PCM": 2.4}, "energy_without_thermal_terms_by_ωB97M-V_kJ_per_mol": -58.8, "centre": "Si2", "centre's_charge": 1.54, "centre's_neighbours": [{"atoms": "Si2–Si4", "group": "SiH₃, which leaves", "length_ang": 3.033, "bond_order": 0.32, "charge": -0.22}, {"atoms": "Si2–O1", "group": "OH", "length_ang": 1.659, "bond_order": 0.72, "charge": -0.91, "hydrogen_bonds_accepted": 0, "angle_from_the_leaving_atom": 86}, {"atoms": "Si2–O3", "group": "OH", "length_ang": 1.666, "bond_order": 0.7, "charge": -0.88, "hydrogen_bonds_accepted": 1, "angle_from_the_leaving_atom": 86}, {"atoms": "Si2–O5", "group": "O(N)", "length_ang": 1.697, "bond_order": 0.64, "charge": -0.67, "hydrogen_bonds_accepted": 0, "angle_from_the_leaving_atom": 169}, {"atoms": "Si2–H11", "group": "H", "length_ang": 1.472, "bond_order": 0.82, "charge": -0.21, "angle_from_the_leaving_atom": 73}]}, {"point": "intermediate 2", "what": "an intermediate with the bond broken and a new group on the centre", "molecules": "SiH₅NO₃ + SiH₃⁻ + 3 H₂O", "free_energy_at_25_C_kJ_per_mol": {"ωB97M-V": -12.8, "PBE0-D3(BJ)": -5.8, "r²SCAN-D4": -11.2, "LC-ωPBE-D3(BJ)": 12.1, "CCSD(T)": -2.6, "ωB97M-V in C-PCM": -23.6}, "energy_without_thermal_terms_by_ωB97M-V_kJ_per_mol": -84.4, "centre": "Si2", "centre's_charge": 1.66, "centre's_neighbours": [{"atoms": "Si2–Si4", "group": "SiH₃, which leaves", "length_ang": 5.255, "bond_order": 0, "charge": -0.29}, {"atoms": "Si2–O1", "group": "OH", "length_ang": 1.627, "bond_order": 0.8, "charge": -0.94, "hydrogen_bonds_accepted": 0, "angle_from_the_leaving_atom": 49}, {"atoms": "Si2–O3", "group": "OH", "length_ang": 1.629, "bond_order": 0.79, "charge": -0.94, "hydrogen_bonds_accepted": 0, "angle_from_the_leaving_atom": 66}, {"atoms": "Si2–O5", "group": "O(N)", "length_ang": 1.675, "bond_order": 0.68, "charge": -0.67, "hydrogen_bonds_accepted": 0, "angle_from_the_leaving_atom": 137}, {"atoms": "Si2–H11", "group": "H", "length_ang": 1.469, "bond_order": 0.86, "charge": -0.2, "angle_from_the_leaving_atom": 119}]}, {"point": "saddle 3", "what": "Between the two ends of its descents, H10 moves from O1 to Si4.", "unstable_mode_per_cm": "889i", "that_mode_mostly_changes": ["Si4–H10", "O1–H10"], "free_energy_at_25_C_kJ_per_mol": {"ωB97M-V": -12.0, "PBE0-D3(BJ)": -6.0, "r²SCAN-D4": -18.0, "LC-ωPBE-D3(BJ)": 10.8, "CCSD(T)": -2.8, "ωB97M-V in C-PCM": -20.1}, "energy_without_thermal_terms_by_ωB97M-V_kJ_per_mol": -76.1, "centre": "Si2", "centre's_charge": 1.65, "centre's_neighbours": [{"atoms": "Si2–Si4", "group": "SiH₃, which leaves", "length_ang": 4.108, "bond_order": 0, "charge": -0.08}, {"atoms": "Si2–O1", "group": "OH", "length_ang": 1.618, "bond_order": 0.83, "charge": -0.97, "hydrogen_bonds_accepted": 1, "angle_from_the_leaving_atom": 41}, {"atoms": "Si2–O3", "group": "OH", "length_ang": 1.641, "bond_order": 0.78, "charge": -0.94, "hydrogen_bonds_accepted": 0, "angle_from_the_leaving_atom": 73}, {"atoms": "Si2–O5", "group": "O(N)", "length_ang": 1.687, "bond_order": 0.64, "charge": -0.66, "hydrogen_bonds_accepted": 1, "angle_from_the_leaving_atom": 127}, {"atoms": "Si2–H11", "group": "H", "length_ang": 1.474, "bond_order": 0.84, "charge": -0.22, "angle_from_the_leaving_atom": 122}], "other_changing_bonds": [{"atoms": "O1–H10", "length_ang": 1.168, "bond_order": 0.46}, {"atoms": "Si4–H10", "length_ang": 1.913, "bond_order": 0.46}]}, {"point": "the products' complex", "molecules": "SiH₄NO₃⁻ + SiH₄ + 3 H₂O", "free_energy_at_25_C_kJ_per_mol": {"ωB97M-V": -119.4, "PBE0-D3(BJ)": -96.8, "r²SCAN-D4": -112.3, "LC-ωPBE-D3(BJ)": -102.1, "CCSD(T)": -114.2, "ωB97M-V in C-PCM": -115.7}, "energy_without_thermal_terms_by_ωB97M-V_kJ_per_mol": -183.9, "centre": "Si2", "centre's_charge": 1.62, "centre's_neighbours": [{"atoms": "Si2–Si4", "group": "SiH₄, which leaves", "length_ang": 4.173, "bond_order": 0, "charge": 0.58}, {"atoms": "Si2–O1", "group": "OH", "length_ang": 1.667, "bond_order": 0.69, "charge": -0.93, "hydrogen_bonds_accepted": 0}, {"atoms": "Si2–O3", "group": "O", "length_ang": 1.581, "bond_order": 1.0, "charge": -1.09, "hydrogen_bonds_accepted": 2}, {"atoms": "Si2–O5", "group": "O(N)", "length_ang": 1.688, "bond_order": 0.65, "charge": -0.66, "hydrogen_bonds_accepted": 0}, {"atoms": "Si2–H11", "group": "H", "length_ang": 1.483, "bond_order": 0.82, "charge": -0.24}]}], "barrier": {"at_25_C_kJ_per_mol": {"ωB97M-V": 32.0, "PBE0-D3(BJ)": 41.6, "r²SCAN-D4": 41.7, "LC-ωPBE-D3(BJ)": 47.3, "CCSD(T)": 37.8, "ωB97M-V in C-PCM": 36.9}, "range_over_the_methods_kJ_per_mol": 15.3, "that_range_as_percent_of_ωB97M-V's_barrier": 48, "by_ωB97M-V_it_runs": "from the reactants' complex to saddle 1", "its_parts_by_ωB97M-V_kJ_per_mol": {"energy_in_a_vacuum": 39.2, "the_continuum": -11.1, "zero_point_energy": -1.7, "thermal_enthalpy": -2.9, "minus_T_times_entropy": 8.5}, "the_same_rise_by_the_structures'_B3LYP-D4_kJ_per_mol": 45.7}, "rates": [{"celsius": 25, "barrier_by_ωB97M-V_kJ_per_mol": 32.0, "log10_of_the_rate_per_second_with_1_mol_per_L_of_etchant": {"ωB97M-V": 7.2, "PBE0-D3(BJ)": 5.5, "r²SCAN-D4": 5.5, "LC-ωPBE-D3(BJ)": 4.5, "CCSD(T)": 6.2, "ωB97M-V in C-PCM": 6.3}, "log10_of_the_dilute_rate_constant_from_the_separate_reactants_by_ωB97M-V_L_per_mol_s": "so high that the reactants' meeting would limit it"}, {"celsius": 80, "barrier_by_ωB97M-V_kJ_per_mol": 33.1, "log10_of_the_rate_per_second_with_1_mol_per_L_of_etchant": {"ωB97M-V": 8.0, "PBE0-D3(BJ)": 6.7, "r²SCAN-D4": 6.7, "LC-ωPBE-D3(BJ)": 5.9, "CCSD(T)": 7.2, "ωB97M-V in C-PCM": 7.2}}], "net_reaction": {"about": "That bond's reaction with the neutral reagent, between separate molecules in the continuum with no explicit water, each at 1 mol/L but for water, which is pure. Against eight measured equilibria, ωB97M-V's net reactions are 28 kJ/mol (109%) too favourable for the four in which HF replaces a borate's OH, and 6 (47%) off on average for the rest.", "smiles": "NO + O[SiH](O)[SiH3] >> NO[SiH](O)O + [SiH4]", "free_energy_at_25_C_kJ_per_mol": {"ωB97M-V": -118.8, "PBE0-D3(BJ)": -97.7, "r²SCAN-D4": -114.6, "LC-ωPBE-D3(BJ)": -102.8, "CCSD(T)": -115.5, "ωB97M-V in C-PCM": -120.0}, "energy_without_thermal_terms_by_ωB97M-V_kJ_per_mol": -116.5}, "starts_in_the_search": 8570, "series": ["Si–SiH₃, with H or OH on the centre, in which what changes is the number of OH groups on the centre", "SiH(OH)₂–SiH₃ with each etchant"], "structures_ang": {"the separate cluster": ["O -0.580 -1.739 -0.447", "Si -0.658 -0.163 0.062", "O -0.784 -0.036 1.710", "Si 1.394 0.815 -0.506", "H -1.400 -2.255 -0.507", "H -1.851 0.473 -0.554", "H -1.647 -0.178 2.130", "H 1.439 2.221 -0.027", "H 2.509 0.057 0.121", "H 1.578 0.806 -1.981"], "the reactants' complex": ["O -0.040 0.681 -0.656", "Si 1.143 1.329 0.227", "O 2.474 0.326 0.280", "Si 0.411 1.701 2.444", "O 0.292 -1.880 -1.058", "N 1.484 -2.169 -0.327", "O -2.090 -2.395 0.362", "O -0.556 1.545 -3.110", "O -2.438 0.383 0.417", "H 0.155 -0.881 -0.944", "H 1.653 2.617 -0.338", "H 2.229 -0.636 0.131", "H -0.707 2.685 2.522", "H -0.077 0.437 3.068", "H 1.502 2.222 3.321", "H 2.063 -2.739 -0.951", "H 1.209 -2.781 0.448", "H -2.330 -1.443 0.430", "H -1.247 -2.363 -0.141", "H -0.340 1.214 -2.189", "H -0.168 0.886 -3.705", "H -1.540 0.542 -0.007", "H -3.083 0.719 -0.223"], "saddle 1": ["O -1.713 1.000 -0.081", "Si -1.075 0.210 1.238", "O -2.291 0.376 2.405", "Si 0.871 1.205 2.072", "O 0.704 -0.180 -0.449", "N 0.505 0.846 -1.419", "O -2.802 -1.024 -1.793", "O 3.235 -0.795 -0.347", "O -0.327 -2.307 -1.540", "H -0.979 1.150 -0.774", "H -1.066 -1.266 1.151", "H -2.484 1.277 2.704", "H 1.437 2.202 1.123", "H 0.661 1.936 3.361", "H 1.918 0.183 2.350", "H 1.271 1.523 -1.327", "H 0.603 0.430 -2.351", "H -2.580 -0.268 -1.210", "H -1.969 -1.551 -1.789", "H 3.564 -0.456 0.498", "H 2.251 -0.550 -0.358", "H 0.164 -2.445 -2.363", "H 0.104 -1.496 -1.103"], "intermediate 1": ["O 0.255 -3.283 0.149", "Si -0.128 -1.548 0.234", "O 1.240 -1.073 -0.681", "Si 0.096 -1.700 2.588", "O -0.641 0.222 0.296", "N 0.288 1.208 0.742", "O -1.665 1.482 -1.848", "O -0.591 3.617 -0.256", "O 0.787 0.527 -2.923", "H -0.056 -3.708 -0.665", "H -1.435 -1.720 -0.475", "H 1.842 -1.813 -0.849", "H 1.339 -2.404 3.022", "H 0.080 -0.403 3.331", "H -1.037 -2.495 3.153", "H 1.206 0.952 0.362", "H 0.366 1.119 1.762", "H -1.381 0.924 -1.074", "H -1.439 2.382 -1.537", "H -0.217 2.778 0.156", "H 0.172 4.060 -0.657", "H -0.076 0.925 -2.678", "H 0.993 -0.049 -2.152"], "saddle 2": ["O -0.148 0.957 -1.882", "Si 0.594 -0.437 -1.374", "O 0.947 -0.528 0.252", "Si 3.199 1.096 -1.631", "O -0.715 -1.515 -1.438", "N -1.878 -1.199 -0.658", "O -2.022 0.208 3.216", "O -2.246 1.198 0.682", "O -0.310 -1.864 2.379", "H 0.453 1.718 -1.869", "H 1.434 -1.192 -2.318", "H 1.667 0.066 0.516", "H 4.299 0.063 -1.423", "H 3.402 1.322 -3.123", "H 3.948 2.321 -1.120", "H -2.666 -1.357 -1.292", "H -1.937 -1.939 0.049", "H -1.555 0.845 3.778", "H -2.092 0.648 2.330", "H -1.543 1.816 0.428", "H -2.060 0.369 0.150", "H -0.910 -1.166 2.725", "H 0.139 -1.431 1.622"], "intermediate 2": ["O -1.757 0.439 0.679", "Si -1.875 -1.181 0.583", "O -0.480 -1.957 0.906", "Si 1.994 1.932 2.301", "O -2.487 -1.691 -0.890", "N -1.628 -1.541 -2.036", "O 1.912 -0.834 0.527", "O 0.895 -0.243 -1.989", "O -0.306 1.955 -0.966", "H -1.218 1.002 0.054", "H -2.916 -1.623 1.520", "H 0.414 -1.531 0.787", "H 0.626 2.390 2.804", "H 2.385 3.247 1.627", "H 2.754 2.168 3.606", "H -2.190 -1.013 -2.711", "H -1.547 -2.486 -2.424", "H 2.681 -1.385 0.742", "H 2.007 0.007 1.097", "H 0.046 -0.755 -1.980", "H 1.353 -0.504 -1.158", "H 0.191 1.232 -1.435", "H -0.854 2.373 -1.647"], "saddle 3": ["O -0.133 -0.371 1.509", "Si 1.187 -1.003 0.820", "O 0.863 -1.868 -0.537", "Si -2.900 -1.276 0.505", "O 2.143 0.333 0.437", "N 3.449 -0.045 -0.062", "O -0.608 -0.346 -2.261", "O -0.926 2.224 1.141", "O 0.521 1.961 -1.227", "H -1.184 -0.754 1.173", "H 1.964 -1.897 1.697", "H 0.321 -1.396 -1.225", "H -4.188 -0.732 1.090", "H -3.252 -2.748 0.417", "H -3.114 -0.889 -0.953", "H 3.465 0.297 -1.028", "H 4.095 0.559 0.455", "H -1.505 -0.419 -1.889", "H -0.278 0.536 -1.956", "H -0.598 1.316 1.363", "H -0.484 2.814 1.770", "H -0.075 2.216 -0.485", "H 1.236 1.486 -0.754"], "the products' complex": ["O -0.499 1.037 -1.617", "Si -1.151 0.711 -0.118", "O -2.066 -0.575 -0.217", "Si 1.879 3.355 1.000", "O 0.115 0.602 0.994", "N 1.051 -0.472 0.796", "O -1.742 -2.223 -2.225", "O 0.928 -2.394 -1.310", "O -1.588 -2.625 1.411", "H 0.122 1.779 -1.670", "H -1.814 1.932 0.401", "H -1.919 -1.580 -1.467", "H 1.231 3.287 -0.332", "H 0.852 3.505 2.058", "H 2.690 2.137 1.235", "H 1.019 -1.010 1.668", "H 1.968 -0.016 0.789", "H -2.239 -3.023 -1.998", "H -1.757 -1.840 0.812", "H 0.015 -2.390 -1.672", "H 0.921 -1.696 -0.608", "H 2.777 4.538 1.030", "H -0.794 -3.038 1.042"]}, "run_times": ["search by a learned potential (OrbMol-v2) plus a model of solvation, 2 runs (13 to 23 atoms): 217 to 1,682 s each on 16 vCPUs (AMD EPYC).", "convergence of saddles, with the descents to their ends, by B3LYP-D4 in C-PCM water, in PySCF, 4 runs (23 atoms): 353 to 829 s each on 8 vCPUs (AMD EPYC).", "relaxation of the lowest candidates by B3LYP-D4 in C-PCM water, in PySCF, 4 runs (23 atoms): 283 to 436 s each on 8 vCPUs (AMD EPYC, Intel Xeon).", "vibrations by B3LYP-D4 in C-PCM water, in PySCF, 7 runs (23 atoms): 346 to 790 s each on 16 vCPUs (AMD EPYC, Intel Xeon).", "def2-TZVPD single points in PySCF, in four functionals in SMD water, and in ωB97M-V also in C-PCM and a vacuum, 14 runs (5 to 23 atoms): 28 to 1,047 s each on 4 vCPUs (AMD EPYC, Intel Xeon).", "search by a learned potential (OrbMol-v2) plus a model of solvation, 4 runs (5 to 10 atoms): 16 to 215 s each on 4 vCPUs (AMD EPYC).", "relaxation of the lowest candidates by B3LYP-D4 in C-PCM water, in PySCF, 5 runs (5 to 13 atoms): 15 to 147 s each on 4 vCPUs (AMD EPYC).", "vibrations by B3LYP-D4 in C-PCM water, in PySCF, 5 runs (5 to 13 atoms): 13 to 181 s each on 4 vCPUs (AMD EPYC)."]}